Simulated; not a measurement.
{"formula": "NiPO4", "space_group": "Cmcm", "property": "magnetic ground state among collinear orders", "method": {"name": "r²SCAN+U (U = 2.4 eV on Ni)", "program": "dft", "known_error": "On oxides and halides with a U in our tests, it told rightly whether a magnet has a net moment or is an antiferromagnet in 158 of 184, missed measured ordered moments by 0.3 μB on average, and gave an order to 10 of 11 that really have none. Its competing phases and elements may have used any of our builds. Put on one zero, their energies agreed within 0.13 meV per atom in nine of ten, but about one magnetic run in fifty ended in another state."}, "notes": ["The moments are spins alone, and a site's is that within a sphere whose radius is about 0.4 of its atom's shortest bond.", "A label such as O1 counts that element's sites, in the structure's order.", "Moments that are too large can reverse the polarisation's sign, as they do in iron."], "caution": "Some of these results are doubtful; see the notes after them.", "structure": {"cell": {"a": 5.174, "b": 7.801, "c": 6.263}, "sites": [["Ni", "4a", 0, 0, 0], ["P", "4c", 0, 0.355, 0.25], ["O", "8f", 0, 0.2469, 0.0447], ["O", "8g", 0.2447, 0.4673, 0.25]], "relaxed_in": "r²SCAN+U (U = 2.4 eV on Ni)", "starting_structure": "a calculated one from the Open Quantum Materials Database"}, "values": {"magnetic_order": "ferromagnetic", "kind_of_order_is_decided_in_this_method": true, "net_moment_μB_per_formula_unit": 2.64, "magnetisation_T": 0.49, "site_moments_μB": {"Ni": 1.76, "O1": 0.21, "O2": 0.12}, "spin_polarisation_at_fermi_level_percent": -32, "list_of_orders": [{"order": "parallel spins", "energy_meV_per_magnetic_atom": 0}, {"order": "spins opposed in half of the Ni–Ni pairs at 3.13 Å and none at 4.68 Å", "energy_meV_per_magnetic_atom": 12.2}, {"order": "spins opposed in all of the Ni–Ni pairs at 3.13 Å and none at 4.68 Å", "energy_meV_per_magnetic_atom": 21}, {"order": "spins opposed in none of the Ni–Ni pairs at 3.13 Å and half at 4.68 Å", "energy_meV_per_magnetic_atom": 26}]}, "ground_state": {"method": "r²SCAN+U", "program": "dft", "energy_above_hull_meV_per_atom": 127}, "notes_on_the_results": {"notes": ["By their coarse meshes of k-points, the list's energies can be several meV off.", "The polarisation is averaged over about 0.1 eV, and is negative since it favours the minority spin.", "This is the lowest state found from ten collinear starts. The list's distances and energies, per Ni, are from rougher runs with fewer k-points, on the structure relaxed from parallel spins. An order that turns over less often, as with two layers up and two down, or unevenly, as with one spin in four, lies closer to parallel spins, at +12.2 meV per Ni in the rougher runs, but isn't counted as the best other state. The list leaves out further states, from +42 up.", "The electrons with a U may settle in several states, and this is the lowest that a search found in this cell.", "The crystal comes out as a metal with its U, which suits insulators: a U favours moments, and an order of charges or orbitals that would open a gap can be missed."]}}